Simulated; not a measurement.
{"formula": "Fr2NaCoF6", "space_group": "C2/m", "property": "orbital make-up of the electronic states", "method": {"name": "r²SCAN+U (U = 2.3 eV on Co), with Löwdin's projections of the states", "program": "our DFT code", "known_error": "In our tests on eleven compounds of Cr to Ni, VASP's U, which acts on other orbitals than our DFT code's, gave the d states 1 to 9 points more of the valence edge, in one made the lowest empty state another band's, and moved the d states' centre up by up to 0.4 eV and the anion's p down by up to 0.6 in the five where those were compared, while another choice of orbitals often changes a share by 10 to 60% of itself."}, "notes": ["Our DFT code projects the states on free atoms' orbitals, made orthogonal by Löwdin's method, and our own script averages over energy, so counts and shares are approximate.", "A shell's centre is the mean energy of the middle 80% of its filled states, over all its element's atoms, and its marks are the means around their 10% and 90% points. Its count includes its share of the bonds, so a formally empty shell has one too.", "What a shell has below the lowest energy that is counted, as in the 2s bands of N, O and F, is left out, so its count can be short.", "Energies are from the valence-band top, and states are counted down to −12 eV. A shell may have gaps between its marks, so its centre is a mean and needn't be a level. Weight in a distant band can pull a mark far out, and the centre too.", "The U lowers the filled states of the shell that it acts on and raises the empty ones, so these figures depend on its size.", "The shares of the highest filled and the lowest empty state are means over any states that are degenerate with them. Those within 0.3 eV can differ, since a flatter band nearby can outweigh that state.", "The rest of the states lies in shells that aren't named, such as most elements' outer s, or in no orbital, as between the atoms. Most metals' empty p shells aren't projected on, so their neighbours' counts and shares take in part of that weight.", "The values leave out spin–orbit coupling.", "The remaining notes are on the crystal's structure and ground state.", "Nearly all the compounds of Fr from which the hull is built are copies of like elements' compounds, so a missing competing phase is likelier than usual.", "In our tests on five chlorides and bromides, the gap in r²SCAN with a U was up to 1.5 eV too narrow. We have tested no fluoride, whose gap may be several eV too narrow.", "r²SCAN+U can choose the wrong magnetic order, or give one to a crystal that really has none.", "With a U, an order of the d orbitals can distort a crystal far more than it really does."], "caution": "The crystal's structure or ground state is in some doubt; see the notes after the results.", "values": {"filled_shells": {"Co 3d": {"electrons_per_atom": 6.6, "centre_eV": -4.26, "lower_mark_eV": -6.2, "upper_mark_eV": -0.3}, "F 2p": {"electrons_per_atom": 5.7, "centre_eV": -1.8, "lower_mark_eV": -3.8, "upper_mark_eV": -0.7}}, "shares_within_0.3_eV_of_the_valence_band_top_percent": {"F 2p": 58, "Co 3d": 38, "the rest": 3}, "shares_within_0.3_eV_of_the_conduction_band_bottom_percent": {"Co 3d": 85, "F 2p": 14, "the rest": 1}, "shares_of_the_highest_filled_state_percent": {"Co 3d": 53, "F 2p": 43, "the rest": 4}, "shares_of_the_lowest_empty_state_percent": {"Co 3d": 84, "F 2p": 15, "the rest": 1}}, "structure": {"cell": {"a": 11.005, "b": 6.348, "c": 10.786, "beta": 109.92}, "sites": [["Fr", "4i", 0.1302, 0, 0.383], ["Fr", "4i", 0.2811, 0, 0.8478], ["Na", "4i", 0.405, 0, 0.2102], ["Co", "2a", 0, 0, 0], ["Co", "2d", 0, 0.5, 0.5], ["F", "4i", 0.1845, 0, 0.1082], ["F", "4i", 0.3981, 0, 0.6168], ["F", "8j", 0.0361, 0.2199, 0.8944], ["F", "8j", 0.1052, 0.2888, 0.6133]], "relaxed_in": "r²SCAN+U (U = 2.3 eV on Co)", "starting_structure": "a guess, made by putting other elements into another crystal's structure, with its cell estimated from like compounds, by learned potentials and a fit to DFT's volumes"}, "ground_state": {"method": "r²SCAN+U", "program": "our DFT code", "energy_above_hull_meV_per_atom": 0, "magnetic_order": "antiferromagnetic", "kind_of_order_is_decided_in_this_method": false}, "notes_on_the_results": {"notes": ["The remaining notes are on the crystal's structure and ground state.", "The crystal's structure is within 0.1 Å of space group R-3m.", "The crystal's relaxation began in space group R-3m with 20 atoms in the primitive cell, and didn't keep that symmetry.", "The magnetic order is undecided, since the lowest states are too close to rank with confidence.", "The gap depends on the order: in r²SCAN+U and on the same k-points, another state, with a net moment of 4.0 μB per formula unit, has a gap that is 0.07 eV narrower.", "The electrons with a U may settle in several states, and this is the lowest that a search found in this cell."]}, "run_times": {"this_property": ["Our DFT code, r²SCAN+U single point with density of states (40 atoms, 36 k-points, 324-point k-mesh for the density of states, spin-polarised): 4.9 min on 16 vCPUs (Intel Xeon)."]}}